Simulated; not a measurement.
{"formula": "Rb3Na2I3Cl2", "space_group": "I4/mmm", "property": "relaxed structure and formation energy", "method": {"name": "r²SCAN+rVV10", "program": "dft"}, "notes": ["A learned potential took the relaxation's first steps, and DFT finished it. No distortion of lower symmetry was looked for, except any that an order of spins or orbitals brings, so the crystal may be unstable against one.", "The values with spin–orbit coupling rest on a further run, with no atom moved. All the others leave it out.", "The hull is built from a list of measured and predicted phases of these elements, in the same method. Most of those were relaxed by a learned potential and then loosely by DFT, which in a few left the potential's cell as it was.", "A label such as Rb1 counts that element's sites, in the structure's order.", "The formation energy is relative to bcc Rb, bcc Na, solid I₂ and Cl₂ molecules.", "Our list of phases has no other structure of this formula, so none was compared.", "The gap of a halide in r²SCAN+rVV10 is typically 25 to 35% too narrow, by our tests.", "With spin–orbit coupling a gap in r²SCAN+rVV10 is usually too narrow, so it needn't be nearer the real one than the gap without."], "values": {"formation_energy_eV_per_atom": -1.821, "energy_above_hull_meV_per_atom": 63, "cohesive_energy_eV_per_atom": 3.0, "band_gap_eV": 4.24, "gap_is_direct": true, "least_direct_gap_eV": 4.24, "density_g_per_cm3": 3.14, "volume_Å3_per_atom": 39.83, "magnetic_order": "none", "formation_energy_with_spin_orbit_eV_per_atom": -1.813, "band_gap_with_spin_orbit_eV": 3.93, "least_direct_gap_with_spin_orbit_eV": 3.93, "dimensions_of_bonding": 3, "is_polar": false, "nearest_neighbours_Å": {"Na–Cl": 2.68, "Rb–Cl": 3.18, "Rb–I": 3.56}, "neighbours": {"Rb1": "6 I (4 at 3.65 and 2 at 3.80 Å) [RbI₆ octahedron]", "Rb2": "1 Cl at 3.18 Å and 5 I (1 at 3.56 and 4 at 3.66 Å) [RbClI₅ octahedron, angles 86 to 94°]", "Na": "4 Cl at 2.68 Å [NaCl₄, with angles of 94 and 149°]", "I1": "6 Rb (2 at 3.56 and 4 at 3.65 Å)", "I2": "5 Rb (4 at 3.66 and 1 at 3.80 Å)", "Cl": "4 Na at 2.68 Å and 1 Rb at 3.18 Å"}, "shortest_distances_of_other_pairs_Å": {"Na–Na": 3.65}, "lowest_mixture_of_other_formulas": [{"formula": "RbI", "space_group": "Fm-3m", "share_of_atoms": 0.6, "formation_energy_eV_per_atom": -1.71, "structure_is_from": "the Materials Project"}, {"formula": "NaCl", "space_group": "Fm-3m", "share_of_atoms": 0.4, "formation_energy_eV_per_atom": -2.147, "structure_is_from": "the Materials Project"}], "energy_above_that_mixture_meV_per_atom": 63}, "structure": {"cell": {"a": 5.165, "c": 29.855}, "sites": [["Rb", "2a", 0, 0, 0], ["Rb", "4e", 0, 0, 0.3806], ["Na", "4d", 0, 0.5, 0.25], ["I", "2b", 0, 0, 0.5], ["I", "4e", 0, 0, 0.1272], ["Cl", "4e", 0, 0, 0.2742]], "relaxed_in": "r²SCAN+rVV10", "before_relaxation": {"source": "a calculated one from the Alexandria database", "space_group": "I4/mmm", "cell": {"a": 5.258, "c": 31.034}, "sites": [["Rb", "2a", 0, 0, 0], ["Rb", "4e", 0, 0, 0.3818], ["Na", "4d", 0, 0.5, 0.25], ["I", "2b", 0, 0, 0.5], ["I", "4e", 0, 0, 0.1242], ["Cl", "4e", 0, 0, 0.2748]]}}, "notes_on_the_results": {"notes": ["Through its 4 Cl, Na shares edges with 4 Na, and corners with 4 Na (Na–Cl–Na 149°). That count leaves out Rb and I.", "No moments survive from a start with parallel spins.", "The band gap is direct, at Γ. The valence bands are as high at the zone-boundary point k = (0, 0, 1), to within 0.01 eV. Here k is in the reciprocal axes of the conventional cell."], "on_the_method": {"known_error": "On compounds with a large volume per atom in our tests, it missed measured formation enthalpies by 0.06 eV per atom and volumes by 1.7% on average. Its competing phases and elements may have used any of our builds. Put on one zero, their energies agreed within 0.13 meV per atom in nine of ten, but about one magnetic run in fifty ended in another state."}}, "run_times": {"relaxation_and_ground_state": ["The learned potential PET-MAD, first guess at the structure, which DFT may not use (10 atoms): 12 s on 4 vCPUs (AMD EPYC).", "r²SCAN+rVV10 single point, 2 runs (10 atoms, 25 k-points): 11 s (spin-polarised) and 20 s on 4 vCPUs (Intel Xeon).", "r²SCAN+rVV10 relaxation (10 atoms, 25 k-points, 6 steps): 28 s on 4 vCPUs (Intel Xeon).", "r²SCAN+rVV10 relaxation (10 atoms, 100 k-points, 2 steps): 8 s on 16 vCPUs (Intel Xeon).", "r²SCAN+rVV10 single point with band energies, 2 runs (10 atoms, 25 k-points): 8 s (bands at 6 k-points) and 31 s (bands at 29 k-points) on 4 vCPUs (Intel Xeon).", "r²SCAN+rVV10+SOC single point with band energies, 2 runs (10 atoms, 25 k-points): 9 s (bands at 6 k-points) and 9 s (with a search for the band edges over many further k-points) on 16 vCPUs (Intel Xeon).", "Together these used 14 vCPU-minutes."]}}